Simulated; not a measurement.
{"material": "amorphous SiO₂/largely crystalline HfO₂ with an oxide layer of 75% Yb and 25% Ti", "family": "dipole layers between amorphous silica and largely crystalline hafnia", "design": {"dopant": "Ti", "codopant": "Yb", "share": 75}, "added_cations_1e14_per_cm2": {"Ti": 1.81, "Yb": 5.44}, "method": "Learned potentials made this structure. NEP89 quenched the two films, and PET-MAD relaxed them, and then, with every mass set to 25 u, melted the middle of the stack at 5000 K, held it at 3200 K for 4.5 ps, cooled it to 1400 K in 9 ps and then to 100 K, and relaxed it. r²SCAN in VASP at 420 eV (PAW, Γ point, dipole correction) then relaxed it for up to 12 steps, towards 0.12 eV/Å. Atoms tagged 0 stayed where the potentials put them, and those tagged 2 moved as one body. A threshold shift is the vacuum step of a blank, which is the same stack with a layer of HfO₂, less this stack's. The learned potential is poor for open 4f shells, so it melted Lu in place of Yb, and only the DFT relaxation tells the two apart. There Yb is trivalent, with its 4f electrons held in the core, so their levels are left out of the gap. Our DFT code has no PAW file of Eu, Gd or Yb with 4f in the core, so VASP calculated these cells. The undoped ones are our DFT code's.", "check_against_measurements": "This method missed its check: for six elements, differences between mean shifts were 0.32 V off, where 0.25 was allowed and predicting no change gives 0.44. That supports a large change's direction, and not its size. The other quantities are unchecked. Measured with Ti alone, in other stacks: about +0.25 V for 1 nm of its oxide (Maeng et al., Applied Physics Letters 96, 082905, 2010). No measured shift was compared for Yb.", "limits": "There is no silicon channel, gate metal or fixed charge, and the layer was put at the interface by hand. The potentials have no explicit long-range electrostatics. PET-MAD's energies favour large dipoles more than r²SCAN's do, so it probably exaggerates differences between layers. The slab's free faces can set its gap. The melt's height is fixed by an assumed volume for each oxide, which the added thickness mostly repeats.", "note": "This is one small glass. Its step scatters from glass to glass by 0.6 to 1.2 V, depending on the layer, so only the mean of many is a prediction. A state's shares are of its weight inside VASP's PAW spheres, and another division would give other shares.", "zero_of_the_shifts": "The blank only adds HfO₂ to HfO₂, which should shift nothing, yet its vacuum step lies 0.26 ± 0.05 V from that of the stack with no layer, for an unknown cause. So the zero of these shifts is unsure by about that much, and those from the blank were mostly more negative than the measured ones. This layer's mean shift is negative from the blank and positive from the stack with no layer, so the calculation doesn't show which way it moves a threshold.", "threshold_shift_of_all_cells_V": {"mean": -0.137, "standard_error": 0.068, "cells": 126, "mean_from_the_stack_with_no_layer": 0.123}, "r2SCAN": {"vacuum_step_hafnia_less_silica_eV": -1.79, "slab_gap_eV": 3.045, "highest_filled_state_shares": {"O": 0.97, "Si": 0.01, "Hf": 0.0, "Yb": 0.02, "Ti": 0.0}, "lowest_empty_state_shares": {"O": 0.11, "Si": 0.0, "Hf": 0.07, "Yb": 0.02, "Ti": 0.8}, "threshold_shift_V": -0.065, "largest_force_left_eV_per_angstrom": 0.185, "dopants": {"Ti": {"effective_coordination_number": 4.77, "oxygen_bond_angstrom": 1.914, "share_of_its_oxygens_on_Si": 0.18, "share_of_its_oxygens_on_Hf": 0.73}, "Yb": {"effective_coordination_number": 4.92, "oxygen_bond_angstrom": 2.178, "share_of_its_oxygens_on_Si": 0.59, "share_of_its_oxygens_on_Hf": 0.52}}, "Si_O_Si_bridges": 39, "oxygens_on_one_Si": 18, "O_O_bonds": 0}, "structure_from_the_learned_potentials": {"cell_angstrom": [10.5, 10.5, 29.0], "elements": "O O O O O O O O O O Si O O Si O Si O Si Si Si O O Si O Si Si O O O O O O O O O Si Si Si Si O O O O Si Si Si Si O O O O O O Si O Si Si Si O Si Si O O O Si O O O O O O O Hf O O Hf O O O Hf Hf O Hf O Hf Hf Hf Hf O Hf O O Hf O O O Hf Hf Hf O O O O O O O O O O O O Hf Hf O Hf Hf O O O Hf O O Hf O O O O O Hf O O O O O O Hf O O Hf O O O O Hf Yb Yb O O Yb Yb O Ti Yb Yb Ti O O O O O O O O O O", "tags": "000000101001100110010111001110000001011111110011010100101011101010111111111211222211112211212122112222211112221211221211111121212122122122112222111111111111111111111", "positions_angstrom": [[5.554, 1.892, 6.351], [6.562, 4.452, 5.842], [10.26, 9.547, 7.788], [0.335, 1.472, 8.907], [4.855, 10.169, 7.715], [3.696, 0.195, 5.374], [1.366, 4.784, 10.346], [0.95, 10.071, 5.461], [4.86, 9.212, 16.433], [6.982, 8.707, 7.816], [5.445, 3.518, 6.645], [6.456, 8.999, 14.396], [2.354, 0.287, 12.076], [2.313, 3.588, 6.278], [0.058, 5.784, 8.054], [3.445, 7.446, 9.7], [2.753, 4.792, 12.839], [0.138, 5.9, 6.439], [1.889, 1.726, 8.51], [7.784, 9.73, 13.648], [4.656, 7.613, 8.62], [2.99, 8.984, 10.142], [5.015, 9.661, 14.891], [7.897, 3.758, 9.95], [2.177, 0.62, 5.835], [10.296, 10.442, 9.117], [3.664, 6.775, 11.119], [1.686, 0.552, 15.575], [6.688, 2.757, 12.164], [8.821, 9.131, 5.758], [3.919, 3.954, 6.187], [5.776, 3.847, 8.235], [0.394, 7.495, 6.089], [2.238, 0.575, 7.443], [6.264, 9.827, 5.575], [7.707, 9.542, 10.628], [7.304, 8.705, 6.203], [2.595, 1.822, 11.496], [0.955, 6.069, 9.377], [1.326, 8.481, 12.39], [8.733, 10.457, 9.698], [6.208, 5.717, 10.108], [3.854, 8.856, 14.047], [4.123, 3.878, 13.001], [7.601, 5.665, 6.285], [6.919, 4.729, 9.039], [7.925, 3.586, 11.588], [6.585, 8.483, 18.746], [7.612, 5.646, 7.907], [7.82, 5.217, 12.112], [9.173, 5.46, 5.838], [1.065, 8.129, 15.365], [2.057, 3.175, 7.826], [10.387, 9.056, 6.245], [0.595, 9.885, 10.363], [5.102, 0.3, 6.231], [6.374, 5.895, 11.7], [5.566, 8.991, 8.581], [2.346, 6.68, 8.8], [1.695, 0.566, 17.151], [1.37, 4.45, 11.928], [7.103, 7.134, 5.748], [6.094, 7.273, 12.414], [1.957, 2.213, 5.412], [1.859, 9.433, 11.184], [1.336, 4.87, 5.928], [6.163, 9.513, 10.017], [8.316, 8.108, 10.935], [3.911, 2.478, 12.21], [0.226, 7.088, 10.317], [2.759, 1.674, 9.892], [7.545, 10.262, 12.147], [6.544, 3.09, 18.946], [1.433, 6.261, 19.933], [3.267, 4.394, 17.966], [1.372, 7.214, 22.093], [2.563, 9.995, 18.064], [8.936, 2.646, 17.514], [8.372, 5.848, 23.569], [10.122, 4.549, 23.198], [4.874, 1.964, 22.096], [4.874, 5.845, 23.565], [10.051, 1.987, 19.246], [6.648, 1.131, 17.933], [4.408, 8.461, 18.166], [7.502, 7.288, 15.308], [6.62, 9.797, 23.195], [6.625, 4.552, 23.196], [10.284, 7.577, 18.211], [6.672, 10.468, 19.54], [6.621, 8.325, 21.803], [8.119, 1.943, 19.992], [1.371, 1.963, 22.097], [1.407, 1.556, 20.043], [1.371, 8.654, 23.618], [8.37, 0.596, 23.572], [1.251, 6.922, 16.793], [6.569, 6.235, 19.233], [10.12, 9.799, 23.196], [3.123, 3.074, 21.812], [10.122, 3.075, 21.81], [8.369, 8.654, 23.615], [4.876, 3.405, 23.622], [5.358, 4.604, 19.608], [0.306, 3.779, 19.117], [8.435, 7.029, 19.905], [2.554, 5.525, 15.885], [4.869, 0.595, 23.568], [10.122, 8.324, 21.806], [3.122, 8.326, 21.806], [0.131, 0.732, 17.66], [8.372, 7.213, 22.091], [3.24, 0.95, 19.45], [0.23, 3.573, 15.076], [4.871, 7.213, 22.091], [3.123, 4.549, 23.198], [8.305, 8.867, 16.494], [1.373, 5.844, 23.566], [5.071, 0.705, 14.596], [4.599, 5.057, 16.291], [8.046, 0.535, 14.607], [8.788, 5.781, 14.957], [10.113, 5.724, 19.399], [7.698, 6.493, 17.266], [8.373, 3.406, 23.622], [5.638, 6.354, 15.109], [10.119, 5.796, 21.61], [2.492, 1.915, 17.677], [8.372, 1.962, 22.098], [8.0, 4.627, 18.999], [1.371, 3.402, 23.626], [3.114, 0.547, 21.611], [4.664, 9.934, 19.53], [3.122, 5.798, 21.612], [10.118, 0.546, 21.613], [3.39, 5.718, 19.42], [4.872, 8.653, 23.619], [6.619, 0.547, 21.612], [8.384, 4.479, 16.734], [5.059, 6.44, 17.734], [1.369, 0.594, 23.57], [6.624, 5.797, 21.608], [6.625, 3.076, 21.809], [3.12, 9.8, 23.196], [4.16, 6.912, 13.101], [1.466, 3.746, 16.896], [4.609, 3.665, 14.544], [0.203, 5.272, 12.725], [1.875, 9.577, 14.171], [8.494, 0.612, 16.756], [9.224, 3.112, 12.43], [8.576, 8.298, 18.223], [9.812, 7.296, 12.108], [6.5, 2.186, 14.131], [9.527, 4.163, 13.971], [1.389, 2.805, 11.949], [2.748, 7.303, 18.076], [8.741, 8.419, 13.817], [5.193, 4.95, 12.416], [4.762, 7.16, 20.014], [8.023, 3.411, 15.017], [8.61, 10.022, 18.888], [6.277, 3.942, 17.062], [4.998, 1.931, 19.905], [10.42, 5.309, 17.221]]}, "structure_after_r2SCAN": {"cell_angstrom": [10.5, 10.5, 29.0], "elements": "O O O O O O O O O O Si O O Si O Si O Si Si Si O O Si O Si Si O O O O O O O O O Si Si Si Si O O O O Si Si Si Si O O O O O O Si O Si Si Si O Si Si O O O Si O O O O O O O Hf O O Hf O O O Hf Hf O Hf O Hf Hf Hf Hf O Hf O O Hf O O O Hf Hf Hf O O O O O O O O O O O O Hf Hf O Hf Hf O O O Hf O O Hf O O O O O Hf O O O O O O Hf O O Hf O O O O Hf Yb Yb O O Yb Yb O Ti Yb Yb Ti O O O O O O O O O O", "tags": "000000101001100110010111001110000001011111110011010100101011101010111111111211222211112211212122112222211112221211221211111121212122122122112222111111111111111111111", "positions_angstrom": [[5.554, 1.892, 6.351], [6.562, 4.452, 5.842], [10.26, 9.547, 7.788], [0.335, 1.472, 8.907], [4.855, 10.169, 7.715], [3.696, 0.195, 5.374], [1.276, 4.599, 10.281], [0.95, 10.071, 5.461], [4.943, 9.146, 16.324], [6.982, 8.707, 7.816], [5.445, 3.518, 6.645], [6.467, 8.978, 14.265], [2.398, 0.156, 12.008], [2.313, 3.588, 6.278], [0.058, 5.784, 8.054], [3.49, 7.345, 9.712], [2.753, 4.711, 12.708], [0.138, 5.9, 6.439], [1.889, 1.726, 8.51], [7.81, 9.69, 13.547], [4.656, 7.613, 8.62], [2.871, 8.842, 10.05], [5.037, 9.616, 14.795], [7.939, 3.697, 9.826], [2.177, 0.62, 5.835], [10.296, 10.442, 9.117], [3.853, 6.818, 11.169], [1.726, 0.623, 15.372], [6.707, 2.559, 11.961], [8.821, 9.131, 5.758], [3.919, 3.954, 6.187], [5.776, 3.847, 8.235], [0.394, 7.495, 6.089], [2.238, 0.575, 7.443], [6.264, 9.827, 5.575], [7.728, 9.512, 10.554], [7.304, 8.705, 6.203], [2.623, 1.701, 11.47], [1.005, 5.95, 9.358], [1.271, 8.415, 12.376], [8.719, 10.472, 9.651], [6.279, 5.69, 10.163], [3.879, 8.778, 13.984], [4.094, 3.786, 12.932], [7.601, 5.665, 6.285], [6.919, 4.729, 9.039], [7.966, 3.368, 11.426], [6.622, 8.405, 18.558], [7.612, 5.646, 7.907], [7.891, 4.96, 12.081], [9.173, 5.46, 5.838], [1.106, 8.178, 15.342], [2.057, 3.175, 7.826], [10.387, 9.056, 6.245], [0.541, 9.875, 10.388], [5.102, 0.3, 6.231], [6.467, 5.71, 11.758], [5.566, 8.991, 8.581], [2.481, 6.411, 8.863], [1.743, 0.554, 16.952], [1.349, 4.312, 11.865], [7.103, 7.134, 5.748], [6.335, 7.03, 12.627], [1.957, 2.213, 5.412], [1.806, 9.314, 11.133], [1.336, 4.87, 5.928], [6.16, 9.482, 10.019], [8.376, 8.084, 10.843], [3.938, 2.357, 12.186], [0.393, 7.03, 10.326], [2.782, 1.628, 9.868], [7.564, 10.228, 12.062], [6.635, 3.01, 18.73], [1.483, 6.137, 19.683], [3.29, 4.326, 17.779], [1.442, 7.135, 21.862], [2.612, 9.969, 17.848], [8.892, 2.574, 17.333], [8.442, 5.77, 23.338], [10.192, 4.47, 22.967], [4.945, 1.886, 21.865], [4.945, 5.767, 23.334], [10.112, 1.912, 19.047], [6.674, 1.045, 17.735], [4.468, 8.378, 18.029], [7.46, 7.204, 15.096], [6.69, 9.719, 22.964], [6.695, 4.474, 22.965], [10.308, 7.5, 18.038], [6.702, 10.392, 19.335], [6.691, 8.246, 21.572], [8.188, 1.868, 19.787], [1.442, 1.884, 21.866], [1.468, 1.5, 19.832], [1.441, 8.575, 23.387], [8.44, 0.517, 23.342], [1.302, 6.882, 16.671], [6.624, 6.132, 19.025], [10.19, 9.721, 22.965], [3.193, 2.996, 21.581], [10.193, 2.996, 21.579], [8.439, 8.576, 23.384], [4.946, 3.326, 23.392], [5.432, 4.508, 19.405], [0.328, 3.695, 18.867], [8.476, 6.947, 19.705], [2.554, 5.482, 15.726], [4.939, 0.517, 23.337], [10.192, 8.246, 21.575], [3.192, 8.248, 21.575], [0.173, 0.702, 17.454], [8.442, 7.134, 21.86], [3.304, 0.89, 19.233], [0.058, 3.528, 15.01], [4.941, 7.135, 21.86], [3.194, 4.47, 22.967], [8.288, 8.788, 16.294], [1.443, 5.766, 23.335], [5.032, 0.659, 14.506], [4.617, 4.939, 16.186], [8.023, 0.512, 14.49], [8.74, 5.727, 14.735], [10.141, 5.647, 19.181], [7.702, 6.402, 17.052], [8.443, 3.327, 23.392], [5.568, 6.292, 15.029], [10.19, 5.718, 21.38], [2.533, 1.892, 17.499], [8.442, 1.884, 21.867], [8.067, 4.562, 18.79], [1.442, 3.324, 23.395], [3.185, 0.468, 21.38], [4.704, 9.866, 19.353], [3.192, 5.719, 21.381], [10.188, 0.468, 21.382], [3.458, 5.649, 19.213], [4.942, 8.575, 23.388], [6.69, 0.469, 21.381], [8.438, 4.411, 16.514], [5.063, 6.339, 17.603], [1.439, 0.516, 23.339], [6.694, 5.719, 21.377], [6.695, 2.997, 21.578], [3.191, 9.722, 22.965], [4.274, 6.816, 13.163], [1.469, 3.7, 16.696], [4.544, 3.58, 14.483], [0.192, 5.159, 12.641], [1.907, 9.556, 14.073], [8.51, 0.542, 16.603], [9.269, 2.902, 12.271], [8.586, 8.218, 18.017], [9.827, 7.225, 12.043], [6.46, 2.093, 13.949], [9.43, 4.063, 13.762], [1.415, 2.671, 11.958], [2.802, 7.266, 17.928], [8.778, 8.396, 13.705], [5.227, 4.796, 12.375], [4.826, 7.084, 19.825], [7.91, 3.384, 14.805], [8.635, 9.958, 18.673], [6.311, 3.882, 16.892], [5.075, 1.843, 19.69], [10.442, 5.268, 17.038]]}, "run_times": ["melt and quench of 2 cells with the learned potential PET-MAD, 64 runs (165 atoms): 2,220 to 6,643 s each on 4 vCPUs (AMD EPYC, Intel Xeon).", "r²SCAN relaxation in VASP, 127 runs (165 atoms): 1,233 to 15,288 s each on 16 vCPUs (AMD EPYC, Intel Xeon).", "HSE06 single point in VASP, 4 runs (165 atoms): 1,239 to 1,842 s each on 16 vCPUs (AMD EPYC, Intel Xeon)."]}